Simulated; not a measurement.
{"material": "perovskite BaZrO₃ with 1 In for Zr and 1 Ta for Zr in 8 formula units, in the lowest arrangement found, stress-free", "wanted": "its permittivity, soft modes and gap, as a capacitor's dielectric", "series": ["perovskite BaMO₃ with 1 In for M and 1 Ta for M in 8 formula units, in the lowest arrangement found, stress-free: M changes", "perovskite BaZrO₃ with 1 M for Zr and 1 Ta for Zr in 8 formula units, in the lowest arrangement found, stress-free: M changes", "perovskite BaZrO₃ with 1 In for Zr and 1 M for Zr in 8 formula units, in the lowest arrangement found, stress-free: M changes", "perovskite BaZrO₃ with 1 In for Zr in 8 formula units, made neutral, in the lowest arrangement found, stress-free: what makes it neutral changes", "perovskite AZrO₃ with 1 In for Zr and 1 Ta for Zr in 8 formula units, in the lowest arrangement found, stress-free: A changes"], "method": "Plane-wave PAW DFT in VASP 6.6.1 (a patched build, r10), at 0 K and without spin, in a neutral periodic cell, Ba₈Zr₆InTaO₂₄. It has a cutoff of 600 eV, mostly the GW potentials, a correction for Pulay stress, and 8 k-points, moved a quarter of a step off Γ. The learned potential PET-MAD relaxed all 3 distinct arrangements of the added and missing atoms. It then searched for distortions from 40 shaken starts, and PBEsol relaxed its lowest 3 minima and went on from the lowest. As the cell repeats, its added Ta and In atoms form endless rows of sites under 4 Å apart. Each functional relaxed the atoms and the lattice itself, and went on downhill wherever a vibration at Γ was unstable, alone or with a strain, whose stiffness was taken from the learned potential. So only distortions with this cell's period were tried. Force constants are by central differences: along all 117 directions in PBEsol, and along the soft and polar ones (22 in r²SCAN+rVV10 and 24 in the LDA) in the others, with PBEsol's between the rest. Optical permittivities and Born charges are by perturbation theory, which VASP doesn't have for meta-GGAs. So each permittivity that is labelled r²SCAN+rVV10 has that functional's structure and forces, but PBEsol's optical part and Born charges on that structure. For fields of 1 MV/cm, the atoms are relaxed at fixed strain under the field's forces on their zero-field Born charges, with the symmetry that the field leaves. Gaps are on a finer mesh through Γ. A hybrid's is for the r²SCAN+rVV10 structure, as PBEsol's gap there plus the hybrid's change from it on a coarse mesh. The dielectric-dependent hybrid is PBE0 with its share of exact exchange set to 1 over PBEsol's mean optical permittivity there.", "definitions": "Permittivities are relative and at fixed strain, for one domain with classical ions at 0 K, and have no part from moving walls, hopping defects or carriers. a, b and c are the conventional axes of the ideal perovskite structure, as this cell deforms them. Where it shears them, values along a, b and c are along the three perpendicular directions that lie nearest to them. A mean is a third of the trace. A numerical range is for every force constant being 0.1 eV/Å² stiffer or softer, and a permittivity is given as over a value where a direction that carries a dipole is too flat to resolve. The permittivity between two fields is the change in electric displacement over the change in field, each applied to the relaxed cell. An axis's soft mode is the lowest transverse vibration that gives at least a tenth of the ions' permittivity along it, or else the one that gives most. Where several give about a tenth, a slight change in the forces can change which that is. A negative frequency is an imaginary one. A polar distortion is one that allows a polarisation which the ions on their ideal sites wouldn't, and may be only a dopant's off-centring. Shifts are from the nearest ideal sites, less the anions' mean shift. Their polarisation has no part from the electrons, and includes that of the atoms that move around a dopant or vacancy, which isn't ferroelectricity. Space groups hold within 0.012 Å, and coordinations are Hoppe's effective ones. A cell's framework is the bonds of the cations on Zr's sites, up to 1.3 times each one's mean length. The cell counts as its phase while it keeps most of the ideal framework's bonds, gains few others, and keeps roughly its shape, so it may be tilted, distorted, or rebuilt around a dopant.", "known_errors": ["Against measurements, where the first method is judged by marks that were set beforehand. In these checks alone, a cell with any polar distortion counts as having a 1/ε of 0, since none of the measured crystals is ferroelectric.", "1/ε of zirconates, hafnates, scandates and like perovskites at room temperature, in r²SCAN+rVV10, PBEsol and the LDA: 22 values are off by a mean 10%, 13% and 11%, or with signs −2.5%, −8% and −2.3% (mark 20%). That passes.", "1/ε between undoped oxides or their axes, in r²SCAN+rVV10, PBEsol and the LDA: 20 changes are off by 23%, 24% and 26% of their mean size (mark 50%); the sign is right in 20, 20 and 20 of 20 (mark 80%). That passes. Scored again afterwards, with each polar cell's own permittivity: 20 changes are off by 24%, 26% and 26% of their mean size; the sign is right in 20, 19 and 20 of 20.", "1/ε with doping or alloying, in rutile, perovskites and MgO, where Al in rutile has only a sign, in r²SCAN+rVV10, PBEsol and the LDA: 7 changes are off by 132%, 122% and 136% of their mean size (mark 50%); the sign is right in 8, 5 and 7 of 10 (mark 80%). That misses. Scored again afterwards, with each polar cell's own permittivity: 7 changes are off by 62%, 72% and 63% of their mean size; the sign is right in 8, 6 and 7 of 10.", "The permittivity in a field has no check against measurements for such oxides.", "Undoped oxides' soft modes at room temperature, in r²SCAN+rVV10, PBEsol and the LDA: 11 values are off by a mean 17%, 27% and 15%, or with signs −14%, −27% and −9% (mark 15%). That misses.", "Undoped oxides' lattice constants at room temperature, in r²SCAN+rVV10, PBEsol and the LDA: 12 values are off by a mean 0.2%, 0.3% and 1.2%, or with signs −0.2%, −0.3% and −1.2% (mark 0.5%). That passes.", "Undoped oxides' optical permittivity, which for the first method is PBEsol's on its structure, in r²SCAN+rVV10, PBEsol and the LDA: 7 values are off by a mean 15%, 16% and 15%, or with signs 15%, 16% and 15% (mark 10%). That misses.", "Undoped oxides' gaps, mostly optical ones, in HSE06, the dielectric-dependent hybrid, r²SCAN+rVV10, PBEsol and the LDA: 18 values are off by a mean 8%, 6%, 29%, 42% and 40%, or with signs −2.6%, 3.0%, −29%, −42% and −40% (mark 10%); 11 changes are off by 38%, 20%, 38%, 48% and 43% of their mean size (mark 50%); the sign is right in 10, 11, 10, 9 and 10 of 11 (mark 80%). That passes.", "A ferroelectric cell's permittivity is that of one frozen domain. So a dopant or strain that makes it more polar can lower it here, and yet raise it at room temperature, by bringing the Curie point nearer. No such permittivity has a check against measurements.", "A finer k-mesh moved a soft mode's force constant by up to 0.1 eV/Å² in rutile, anatase and SrTiO₃, which is about 3% of a permittivity of 100, and 30% of one of 1,000. Equivalent axes can differ by as much. Four cases were repeated whole on finer meshes, which moved their gaps by under 1%.", "In the first 63 repeats in Quantum ESPRESSO, with other potentials, PBEsol's 1/ε differed by a median 3%. Soft crystals differed more: KTaO₃'s permittivity was about 330 here and 2,500 there, and BaO's 109 and 75.", "A doped cell is one arrangement, and not an average over them. So the arrangement, and the cell's shape, can decide the sign of a change, and of a trend with the share.", "The learned potential slightly favours polar forms. Of the first 135 cells that were searched again from another seed, two ended lower, by 1 and 4 meV per formula unit. "], "doubts": ["Some of these results are doubtful; see the notes after them."], "static_permittivity_along_a_b_c": {"r²SCAN+rVV10": [53.1, 43.5, 53.4], "LDA": [48.9, 44.9, 51.7]}, "mean_static_permittivity": {"r²SCAN+rVV10": 50.0, "LDA": 48.5}, "principal_static_permittivities": {"r²SCAN+rVV10": [43.5, 52.9, 53.7], "LDA": [44.9, 48.9, 51.8]}, "optical_permittivity_along_a_b_c": {"LDA": [4.94, 4.88, 4.89]}, "soft_mode_along_a_b_c_per_cm": {"r²SCAN+rVV10": [102, 107, 111], "LDA": [118, 105, 109]}, "its_share_of_the_ions'_permittivity": {"r²SCAN+rVV10": [0.1, 0.18, 0.32], "LDA": [0.41, 0.12, 0.56]}, "gap_eV": {"r²SCAN+rVV10": 3.27, "LDA": 2.71, "HSE06": 4.28, "dielectric-dependent hybrid": 4.62}, "dielectric-dependent_hybrid's_share_of_exact_exchange": 0.204, "space_group": {"r²SCAN+rVV10": "P-1", "PBEsol": "P-1", "LDA": "P-1"}, "a_b_c_A": {"r²SCAN+rVV10": [4.178, 4.192, 4.178], "LDA": [4.146, 4.138, 4.124]}, "angles_deg": {"r²SCAN+rVV10": [90.0, 90.0, 90.0], "LDA": [90.0, 90.0, 90.0]}, "volume_per_formula_unit_A3": {"r²SCAN+rVV10": 73.17, "LDA": 70.74}, "mean_polar_shift_of_Zr_along_a_b_c_A": {"r²SCAN+rVV10": [0.0, 0.0, 0.0], "LDA": [0.0, 0.0, 0.0]}, "mean_angle_at_the_anions_that_join_octahedra_deg": {"r²SCAN+rVV10": 178.8, "LDA": 172.5}, "what_explains_them_in_r²SCAN+rVV10": {"by_element": {"Ba": {"mean_bond_A": 2.957, "shortest_bond_A": 2.908, "coordination": 12.0, "largest_shift_A": 0.04}, "Zr": {"mean_bond_A": 2.094, "shortest_bond_A": 2.057, "coordination": 6.0, "largest_shift_A": 0.0}, "Ta": {"mean_bond_A": 1.999, "shortest_bond_A": 1.963, "coordination": 6.0, "largest_shift_A": 0.0}, "In": {"mean_bond_A": 2.15, "shortest_bond_A": 2.121, "coordination": 5.9, "largest_shift_A": 0.0}, "O": {"largest_shift_A": 0.13}}, "framework's_bonds": {"ideal": 48, "lost": 0, "new": 0}, "valence_edge": {"over_the_mean_potential_at_the_oxygen_cores_eV": 121.96, "elements'_shares": {"O": 0.87, "In": 0.1}}, "conduction_edge": {"over_the_mean_potential_at_the_oxygen_cores_eV": 125.23, "elements'_shares": {"Zr": 0.53, "Ta": 0.38, "O": 0.06}}}, "changes": {"from": "perovskite BaZrO₃, stress-free", "1000 over the mean static permittivity": {"r²SCAN+rVV10": -0.6, "LDA": 0.1, "methods_agree_on_the_sign": "too close to tell"}, "the permittivity between fields of ±1 MV/cm along the most polarisable axis": {"r²SCAN+rVV10": 4.1, "LDA": 1.4, "methods_agree_on_the_sign": "too close to tell"}, "the gap, in eV": {"r²SCAN+rVV10": -0.47, "LDA": -0.57, "HSE06": -0.47, "dielectric-dependent hybrid": -0.45, "methods_agree_on_the_sign": "yes"}}, "r²SCAN+rVV10_structure": {"cell_A": [[8.356, 0.0, 0.0], [0.0, 8.384, 0.0], [0.0, 0.0, 8.356]], "fractional_positions": {"Ba": "0.0017 0.9954 0.9983; 0.0017 0.9953 0.5016; 0.0017 0.5047 0.9983; 0.0016 0.5046 0.5017; 0.4984 0.9954 0.9983; 0.4983 0.9953 0.5017; 0.4983 0.5047 0.9984; 0.4983 0.5046 0.5017", "Zr": "0.2500 0.2500 0.2500; 0.2500 0.7500 0.2500; 0.7500 0.2500 0.2500; 0.7500 0.2500 0.7500; 0.7500 0.7500 0.2500; 0.7500 0.7500 0.7500", "Ta": "0.2500 0.2500 0.7500", "In": "0.2500 0.7500 0.7500", "O": "0.2500 0.2520 0.9918; 0.0013 0.2485 0.2500; 0.2514 0.0021 0.2479; 0.2500 0.2480 0.5082; 0.0082 0.2507 0.7500; 0.2493 0.0158 0.7521; 0.2500 0.7478 0.0039; 0.9995 0.7514 0.2501; 0.2486 0.4979 0.2521; 0.2500 0.7522 0.4961; 0.9961 0.7492 0.7500; 0.2507 0.4842 0.7479; 0.7500 0.2458 0.9987; 0.4987 0.2515 0.2500; 0.7485 0.0004 0.2542; 0.7500 0.2542 0.5013; 0.4918 0.2493 0.7500; 0.7507 0.0022 0.7460; 0.7500 0.7541 0.0005; 0.5005 0.7486 0.2500; 0.7515 0.4996 0.2458; 0.7500 0.7459 0.4995; 0.5039 0.7508 0.7500; 0.7493 0.4978 0.7540"}}, "notes_on_the_results": {"doubts": ["In r²SCAN+rVV10, PBEsol and the LDA a vibration is so flat that the space group, and the directions of any tilts or polarisation, aren't settled."]}, "run_times": ["a search with the learned potential PET-MAD (40 atoms): 162 s on 16 vCPUs (Intel Xeon).", "PBEsol relaxation in VASP, 4 runs (40 atoms): 364 to 1,155 s each on 32 vCPUs (AMD EPYC, Intel Xeon).", "PBEsol forces on displaced atoms in VASP, 8 runs (40 atoms): 1,479 to 2,993 s each on 32 vCPUs (AMD EPYC, Intel Xeon).", "r²SCAN+rVV10 relaxation in VASP, 4 runs (40 atoms): 1,043 to 2,595 s each on 32 vCPUs (AMD EPYC, Intel Xeon).", "PBEsol permittivity and Born charges by perturbation theory in VASP, 2 runs (40 atoms): 2,883 to 3,220 s each on 32 vCPUs (AMD EPYC, Intel Xeon).", "r²SCAN+rVV10 forces on displaced atoms in VASP, 6 runs (40 atoms): 1,311 to 2,308 s each on 32 vCPUs (AMD EPYC, Intel Xeon).", "r²SCAN+rVV10 relaxation under constant forces in VASP, 2 runs (40 atoms): 1,659 to 2,704 s each on 32 vCPUs (AMD EPYC).", "r²SCAN+rVV10 levels on a fine mesh in VASP (40 atoms): 1,080 s on 32 vCPUs (AMD EPYC).", "PBEsol relaxation under constant forces in VASP, 2 runs (40 atoms): 703 to 1,211 s each on 32 vCPUs (AMD EPYC).", "PBEsol levels on a fine mesh in VASP, 2 runs (40 atoms): 777 to 805 s each on 32 vCPUs (AMD EPYC).", "LDA relaxation in VASP, 2 runs (40 atoms): 382 to 1,287 s each on 32 vCPUs (AMD EPYC).", "LDA forces on displaced atoms in VASP, 4 runs (40 atoms): 253 to 1,483 s each on 32 vCPUs (AMD EPYC, Intel Xeon).", "LDA permittivity and Born charges by perturbation theory in VASP (40 atoms): 2,838 s on 32 vCPUs (Intel Xeon).", "LDA relaxation under constant forces in VASP (40 atoms): 999 s on 32 vCPUs (AMD EPYC).", "LDA levels on a fine mesh in VASP (40 atoms): 696 s on 32 vCPUs (AMD EPYC).", "HSE06 single point in VASP (40 atoms): 2,300 s on 32 vCPUs (AMD EPYC).", "dielectric-dependent hybrid single point in VASP (40 atoms): 1,598 s on 32 vCPUs (AMD EPYC)."]}